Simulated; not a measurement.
{"formula": "NiRh7", "space_group": "Fm-3m", "property": "relaxed structure and formation energy", "method": {"name": "r²SCAN", "program": "dft", "known_error": "On magnetic metals in our tests, it missed measured formation enthalpies by 0.08 eV per atom and volumes by 2% on average. Its competing phases and elements may have used any of our builds. Put on one zero, their energies agreed within 0.13 meV per atom in nine of ten, but about one magnetic run in fifty ended in another state."}, "notes": ["A learned potential took the relaxation's first steps, and DFT finished it. No distortion of lower symmetry was looked for, except any that an order of spins or orbitals brings, so the crystal may be unstable against one.", "The hull is built from a list of measured and predicted phases of these elements, in the same method. Most of those were relaxed by a learned potential and then loosely by DFT, which in a few left the potential's cell as it was.", "In our tests the cohesive energies of 22 transition metals missed by 0.4 eV per atom on average, and a compound carries its elements' errors in proportion.", "The states at the Fermi level are averaged over about 0.1 eV.", "A label such as Rh1 counts that element's sites, in the structure's order.", "The formation energy is relative to ferromagnetic fcc Ni and fcc Rh.", "Our list of phases has no other structure of this formula, so none was compared.", "r²SCAN can give a metal moments that are too large, or that the real one lacks, and can choose the wrong order."], "structure": {"cell": {"a": 7.553}, "sites": [["Ni", "4a", 0, 0, 0], ["Rh", "4b", 0.5, 0.5, 0.5], ["Rh", "24d", 0, 0.25, 0.25]], "relaxed_in": "r²SCAN", "before_relaxation": {"source": "a calculated one from the Alexandria database", "space_group": "Fm-3m", "cell": {"a": 7.64}, "sites": [["Ni", "4a", 0, 0, 0], ["Rh", "4b", 0.5, 0.5, 0.5], ["Rh", "24d", 0, 0.25, 0.25]]}}, "values": {"formation_energy_eV_per_atom": 0.017, "energy_above_hull_meV_per_atom": 18, "cohesive_energy_eV_per_atom": 5.32, "band_gap_eV": 0.0, "states_at_fermi_level_per_eV_per_atom": 1.07, "unenhanced_sommerfeld_coefficient_mJ_per_K2_per_mol_of_atoms": 2.53, "density_g_per_cm3": 12.01, "volume_Å3_per_atom": 13.47, "magnetic_order": "ferromagnetic", "kind_of_order_is_decided_in_this_method": true, "net_moment_μB_per_formula_unit": 3.2, "dimensions_of_bonding": 3, "is_polar": false, "nearest_neighbours_Å": {"Ni–Rh": 2.67, "Rh–Rh": 2.67}, "neighbours": {"Ni": "12 Rh at 2.67 Å [cuboctahedron]", "Rh1": "12 Rh at 2.67 Å [cuboctahedron]", "Rh2": "2 Ni at 2.67 Å and 10 Rh at 2.67 Å [cuboctahedron]"}, "lowest_mixture_of_other_formulas": [{"formula": "Rh", "share_of_atoms": 0.844}, {"formula": "Ni4Rh", "space_group": "I4/m", "share_of_atoms": 0.156, "formation_energy_eV_per_atom": -0.002, "structure_is_from": "Alexandria"}], "energy_above_that_mixture_meV_per_atom": 18}, "notes_on_the_results": {"notes": ["The relaxed crystal is itself among the listed phases, one from Alexandria."]}, "run_times": {"relaxation_and_ground_state": ["The learned potential PET-OMat, first guess at the structure, which DFT may not use (8 atoms): 10 s on 4 vCPUs (AMD EPYC).", "r²SCAN single point, 7 runs: from 6 s (8 atoms, 432 k-points, light settings) to 34 s (16 atoms, 216 k-points, spin-polarised, light settings) on 4 vCPUs (AMD EPYC), summing to 84 s.", "r²SCAN single point, 3 runs (spin-polarised): from 14 s (16 atoms, 256 k-points, light settings) to 32 s (16 atoms, 500 k-points) on 16 vCPUs (AMD EPYC), summing to 74 s.", "r²SCAN relaxation (8 atoms, 7×7×7 k-mesh, spin-polarised, 5 steps): 15 s on 4 vCPUs (AMD EPYC).", "r²SCAN relaxation (16 atoms, 500 k-points, spin-polarised, 4 steps): 37 s on 16 vCPUs (Intel Xeon).", "r²SCAN single point with band energies (8 atoms, 9×9×9 k-mesh, bands at 72 k-points, spin-polarised): 24 s on 4 vCPUs (AMD EPYC).", "Together these used 38 vCPU-minutes."]}}